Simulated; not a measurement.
{"formula": "NaGa2UI8", "space_group": "P2/m", "property": "magnetic ground state among collinear orders", "method": {"name": "r²SCAN+U (U = 1 eV on uranium)", "program": "dft", "known_error": "On oxides and halides of Ce and uranium we have tested it on only two measured magnets, which are too few to give its error."}, "notes": ["The moments are spins alone, and a site's is that within a sphere whose radius is about 0.4 of its atom's shortest bond.", "A label such as I2 counts that element's sites, in the structure's order.", "The values with spin–orbit coupling rest on a further run, with no atom moved and the spins started along c. All the others leave it out. A small change in an actinide's spin doesn't show that the coupling matters little.", "The moments on uranium are the spins alone, without the orbital moment, which opposes the spin and is usually as large or larger. The real moments on uranium, and their order, may be quite different, or they may vanish."], "caution": "Some of these results are doubtful; see the notes after them.", "structure": {"cell": {"a": 7.071, "b": 9, "c": 7.584, "beta": 90.11}, "sites": [["Na", "1a", 0, 0, 0], ["Ga", "2l", 0.5, 0.2362, 0.5], ["U", "1b", 0, 0.5, 0], ["I", "2m", 0.2743, 0, 0.347], ["I", "2n", 0.2407, 0.5, 0.3319], ["I", "4o", 0.2497, 0.2601, 0.8398]], "relaxed_in": "r²SCAN+U (U = 1 eV on uranium)", "starting_structure": "a calculated one from the Alexandria database"}, "values": {"magnetic_order": "antiferromagnetic", "kind_of_order_is_decided_in_this_method": true, "net_moment_μB_per_formula_unit": 0.0, "site_moments_μB": {"U": [2.25, -2.25], "I2": [0.05, -0.05], "I3": [0.04, -0.04]}, "with_spin_orbit": {"sizes_of_spin_moments_μB": {"U": 2.08}}, "without_it_on_the_same_k_points": {"sizes_of_spin_moments_μB": {"U": 2.25}}, "list_of_orders": [{"order": "the ground state's order (spins opposed in none of the U–U pairs at 7.07 Å, all at 7.60 Å and all at 9.03 Å)", "energy_meV_per_magnetic_atom": -21}, {"order": "spins opposed in all of the U–U pairs at 7.07 Å, all at 7.60 Å and none at 9.03 Å", "energy_meV_per_magnetic_atom": -18.7}, {"order": "spins opposed in all of the U–U pairs at 7.07 Å, all at 7.60 Å and all at 9.03 Å", "energy_meV_per_magnetic_atom": -12.8}, {"order": "spins opposed in none of the U–U pairs at 7.07 Å, all at 7.60 Å and none at 9.03 Å", "energy_meV_per_magnetic_atom": -9.3}, {"order": "parallel spins", "energy_meV_per_magnetic_atom": 0}]}, "ground_state": {"method": "r²SCAN+U", "program": "dft", "energy_above_hull_meV_per_atom": 176}, "notes_on_the_results": {"notes": ["By their coarse meshes of k-points, the list's energies can be several meV off.", "Spins are parallel out to 7.07 Å, and opposed in all of the U–U pairs at 7.58 Å and in all at 9.00 Å. The spins form alternating (011) layers, 5.8 Å apart. With its spins parallel, the net moment is 2.08 μB per formula unit, which counts the spin outside the spheres too.", "This is the lowest state found from nine collinear starts. The list's distances and energies, per U, are from rougher runs with fewer k-points, on the structure relaxed from parallel spins. With the two compared states relaxed and with the full k-points, this state lies 5.0 meV per U below parallel spins. The list leaves out further states, from +9.5 up.", "The electrons with a U may settle in several states, and this is the lowest that a search found in this cell.", "The crystal comes out as a metal with its U, which suits insulators: a U favours moments, and an order of charges or orbitals that would open a gap can be missed."]}}